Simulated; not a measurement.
{"formula": "Y5Mg4Ru4", "space_group": "I4/m", "property": "plasma frequency and Fermi velocity", "method": {"name": "r²SCAN", "program": "The DFT code and BoltzTraP2 26.3.1", "known_error": "In our tests on 28 metals, its plasma frequencies missed the measured ones by 13% in the median and were mostly too high, most of all in the magnets Fe and FeSn, at 1.7 and 2.6 times the measured."}, "notes": ["BoltzTraP2 interpolated the bands from 810 irreducible k-points. The sums over the Fermi surface are at 300 K, without spin–orbit coupling. The plasma frequency is Drude's, unscreened. All electrons are taken to have one mean free path λ, which isn't calculated. Correlations that make electrons heavier are left out."], "structure": {"cell": {"a": 11.552, "c": 4.152}, "sites": [["Y", "2a", 0, 0, 0], ["Y", "8h", 0.2952, 0.3695, 0], ["Mg", "8h", 0.1107, 0.5834, 0], ["Ru", "8h", 0.0578, 0.2374, 0]], "relaxed_in": "r²SCAN", "starting_structure": "a calculated one from the Alexandria database"}, "values": {"plasma_frequency_eV": 2.78, "rms_fermi_velocity_1e5_m_per_s": 4.01, "resistivity_times_mean_free_path_1e-16_ohm_m2": 26.2, "lowest_plasma_frequency_eV": 2.51, "highest_plasma_frequency_eV": 3.25, "resistivity_times_mean_free_path_along_best_axis_1e-16_ohm_m2": 19.8, "resistivity_times_mean_free_path_along_worst_axis_1e-16_ohm_m2": 31.1}, "ground_state": {"method": "r²SCAN", "program": "dft", "energy_above_hull_meV_per_atom": 45, "magnetic_order": "none"}, "notes_on_the_results": {"notes": ["The plasma frequency is 2.51 eV in the ab plane and 3.25 along c, with a root mean square of 2.78. On their own k-mesh, these sums have 0.39 states per eV and atom at the Fermi level.", "The resistivity times λ is 31.1 × 10⁻¹⁶ Ω m² in the ab plane and 19.8 along c, with a harmonic mean of 26.2."]}, "run_times": {"this_property": ["r²SCAN single point with band energies, 7 runs (13 atoms, 160 k-points): from 8 s (bands at 53 k-points) to 29 s (bands at 810 k-points) on 16 vCPUs (AMD EPYC), summing to 2.3 min.", "BoltzTraP2, band interpolation and Boltzmann transport, 4 runs (13 atoms, 8 bands): from 2 s (53 irreducible k-points) to 5 s (810 irreducible k-points) on 4 vCPUs (Intel Xeon), summing to 12 s.", "Together these used 37 vCPU-minutes."]}}